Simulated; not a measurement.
{"formula": "Sr2PtInO6", "space_group": "P2_1/c", "property": "phonon spectrum", "method": {"name": "harmonic phonons by finite displacements in r²SCAN", "program": "The DFT code for the forces and phonopy 4.13 for the interpolation, with our own scripts for the force constants and sums", "known_error": "In our tests on crystals that r²SCAN makes magnetic metals, the highest optical frequency at Γ, without any longitudinal shift, was typically 4% from the measured one and at worst 19% (12 crystals), but it gave a stable ferromagnet (hcp Co) a large imaginary mode in two programs."}, "notes": ["The force constants are from frozen waves at 8 distinct wavevectors, on a superlattice that is at least 11 Å across.", "The electrons are smeared by 0.15 eV, which weakens any anomaly that comes from the Fermi surface.", "The sums over the modes are given whether or not the crystal survives to each temperature, and leave out anharmonicity, thermal expansion, the electrons' part and the spins' part.", "The k-points can move a metal's low modes far: in our tests a denser mesh raised one by half in one metal, and made a large imaginary one real in another.", "The spectrum is that of this magnetic state, and weak moments that the real metal lacks could hide an instability.", "An instability that the Fermi surface causes between the calculated wavevectors could be missed, as could a weak one to a uniform strain.", "The Debye temperature is that of a Debye spectrum with the same mean frequency, and can lie far from the usual one, which rests on the sound waves.", "The dispersion's lines are in the reciprocal axes of the conventional cell, and run from Γ up to the wave that doubles the primitive cell. A point with * is interpolated, which is least sure for the lowest branches, and can make a real mode imaginary.", "Wavevectors q are in the reciprocal axes of the conventional cell.", "The values leave out spin–orbit coupling.", "The remaining notes are on the crystal's structure and ground state.", "Without a U, r²SCAN can turn an insulating oxide or halide with moments into a metal.", "The magnetic orders were compared without spin–orbit coupling, which is strong on Pt, and can change which is lowest.", "r²SCAN can give a metal moments that are too large, or that the real one lacks, and can choose the wrong order."], "caution": "Some of these results are doubtful; see the notes after them.", "structure": {"cell": {"a": 5.703, "b": 5.726, "c": 9.854, "beta": 125.09}, "sites": [["Sr", "4e", 0.2418, 0.037, 0.7493], ["Pt", "2a", 0, 0, 0], ["In", "2d", 0.5, 0, 0.5], ["O", "4e", 0.1603, 0.2208, 0.4603], ["O", "4e", 0.2384, 0.7036, 0.4604], ["O", "4e", 0.3151, 0.0164, 0.2402]], "relaxed_in": "r²SCAN", "starting_structure": "a calculated one from the Alexandria database"}, "values": {"has_imaginary_modes": false, "highest_frequency_cm-1": 707, "optical_frequencies_at_gamma_cm-1": [87, 100, 103, 108, 111, 112, 122, 123, 127, 130, 139, 141, 145, 150, 151, 152, 158, 177, 186, 201, 202, 205, 206, 216, 220, 250, 258, 269, 270, 279, 280, 286, 318, 320, 323, 349, 353, 370, 372, 375, 376, 383, 386, 402, 413, 486, 514, 518, 520, 582, 587, 595, 599, 599, 601, 678, 705], "frequencies_at_zone_boundary_cm-1": {"q = (0, 0, 1/2)": [56, 56, 60, 60, 104, 104, 110, 110, 118, 118, 128, 128, 131, 131, 143, 143, 151, 151, 165, 165, 171, 171, 183, 183, 211, 211, 214, 214, 251, 251, 265, 265, 288, 288, 298, 298, 326, 326, 353, 353, 362, 362, 384, 384, 387, 387, 394, 394, 505, 505, 528, 528, 580, 580, 584, 584, 603, 603, 701, 701], "q = (1/2, 0, 0)": [60, 73, 77, 87, 91, 92, 99, 108, 108, 116, 117, 119, 143, 146, 150, 155, 160, 163, 165, 170, 173, 174, 180, 182, 188, 189, 199, 214, 254, 256, 274, 279, 284, 285, 297, 305, 311, 315, 352, 356, 359, 364, 373, 376, 376, 380, 418, 419, 527, 530, 532, 533, 546, 564, 573, 588, 603, 604, 705, 706], "q = (0, 1/2, 1/2)": [65, 65, 81, 81, 90, 90, 95, 95, 108, 108, 122, 122, 155, 155, 158, 158, 166, 166, 169, 169, 173, 173, 180, 180, 192, 192, 209, 209, 255, 255, 266, 266, 284, 284, 317, 317, 323, 323, 352, 352, 356, 356, 375, 375, 381, 381, 406, 406, 529, 529, 532, 532, 551, 551, 579, 579, 597, 597, 706, 706], "q = (1/2, 1/2, 1/2)": [69, 69, 89, 89, 95, 95, 108, 108, 112, 112, 115, 115, 118, 118, 128, 128, 130, 130, 171, 171, 190, 190, 195, 195, 208, 208, 223, 223, 259, 259, 276, 276, 288, 288, 304, 304, 328, 328, 338, 338, 364, 364, 387, 387, 404, 404, 413, 413, 496, 496, 513, 513, 585, 585, 595, 595, 597, 597, 678, 678], "q = (1/2, 1/2, 0)": [71, 71, 77, 77, 92, 92, 102, 102, 107, 107, 111, 111, 124, 124, 130, 130, 167, 167, 171, 171, 183, 183, 199, 199, 203, 203, 209, 209, 262, 262, 278, 278, 282, 282, 305, 305, 319, 319, 345, 345, 367, 367, 378, 378, 401, 401, 416, 416, 506, 506, 520, 520, 580, 580, 585, 585, 599, 599, 684, 684], "q = (1/2, 0, 1/2)": [74, 74, 76, 76, 93, 93, 100, 100, 114, 114, 122, 122, 136, 136, 143, 143, 158, 158, 164, 164, 171, 171, 188, 188, 195, 195, 213, 213, 256, 256, 268, 268, 292, 292, 308, 308, 310, 310, 353, 353, 358, 358, 371, 371, 405, 405, 407, 407, 521, 521, 529, 529, 564, 564, 592, 592, 600, 600, 700, 700], "q = (0, 1/2, 0)": [76, 76, 82, 82, 91, 91, 95, 95, 108, 108, 123, 123, 129, 129, 150, 150, 157, 157, 171, 171, 185, 185, 187, 187, 198, 198, 215, 215, 252, 252, 264, 264, 286, 286, 302, 302, 336, 336, 360, 360, 365, 365, 368, 368, 378, 378, 409, 409, 512, 512, 530, 530, 564, 564, 580, 580, 601, 601, 699, 699]}, "dispersion_cm-1": {"(ζ, 0, 0)": {"ζ = 0": [0, 0, 0, 87, 100, 103, 108, 111, 112, 122, 123, 127, 130, 139, 141, 145, 150, 151, 152, 158, 177, 186, 201, 202, 205, 206, 216, 220, 250, 258, 269, 270, 279, 280, 287, 318, 320, 323, 349, 353, 370, 372, 375, 376, 383, 386, 402, 413, 486, 514, 518, 520, 582, 587, 595, 599, 599, 601, 678, 705], "ζ = 1/4*": [50, 52, 73, 86, 95, 97, 105, 109, 112, 114, 121, 131, 131, 132, 139, 143, 152, 157, 161, 165, 168, 180, 186, 196, 202, 207, 209, 215, 255, 255, 262, 276, 282, 291, 292, 307, 316, 323, 349, 358, 359, 364, 375, 377, 377, 401, 402, 413, 506, 517, 523, 526, 568, 582, 584, 592, 599, 603, 694, 705], "ζ = 1/2": [60, 73, 77, 87, 91, 92, 99, 108, 108, 116, 117, 119, 143, 146, 150, 155, 160, 163, 165, 170, 173, 174, 180, 182, 188, 189, 199, 214, 254, 256, 274, 279, 284, 285, 297, 305, 311, 315, 352, 356, 359, 364, 373, 376, 376, 380, 418, 419, 527, 530, 532, 533, 546, 564, 573, 588, 603, 604, 705, 706]}, "(0, ζ, 0)": {"ζ = 0": [0, 0, 0, 87, 100, 103, 108, 111, 112, 122, 123, 127, 130, 139, 141, 145, 150, 151, 152, 158, 177, 186, 201, 202, 205, 206, 216, 220, 250, 258, 269, 270, 279, 280, 287, 318, 320, 323, 349, 353, 370, 372, 375, 376, 383, 386, 402, 413, 486, 514, 518, 520, 582, 587, 595, 599, 599, 601, 678, 705], "ζ = 1/4*": [42, 44, 71, 90, 91, 94, 101, 108, 111, 118, 124, 130, 132, 132, 135, 136, 150, 154, 164, 170, 174, 190, 195, 196, 205, 208, 211, 218, 252, 257, 260, 277, 277, 282, 293, 310, 330, 331, 350, 355, 369, 369, 372, 374, 380, 382, 406, 412, 499, 514, 518, 523, 577, 582, 588, 588, 598, 601, 686, 704], "ζ = 1/2": [76, 76, 82, 82, 91, 91, 95, 95, 108, 108, 123, 123, 129, 129, 150, 150, 157, 157, 171, 171, 185, 185, 187, 187, 198, 198, 215, 215, 252, 252, 264, 264, 286, 286, 302, 302, 336, 336, 360, 360, 365, 365, 368, 368, 378, 378, 409, 409, 512, 512, 530, 530, 564, 564, 580, 580, 601, 601, 699, 699]}, "(0, 0, ζ)": {"ζ = 0": [0, 0, 0, 87, 100, 103, 108, 111, 112, 122, 123, 127, 130, 139, 141, 145, 150, 151, 152, 158, 177, 186, 201, 202, 205, 206, 216, 220, 250, 258, 269, 270, 279, 280, 287, 318, 320, 323, 349, 353, 370, 372, 375, 376, 383, 386, 402, 413, 486, 514, 518, 520, 582, 587, 595, 599, 599, 601, 678, 705], "ζ = 1/4*": [29, 31, 59, 78, 83, 104, 113, 115, 116, 118, 126, 128, 134, 135, 142, 144, 148, 149, 157, 164, 173, 178, 189, 200, 206, 207, 216, 219, 250, 258, 264, 267, 284, 286, 289, 310, 321, 327, 349, 356, 362, 370, 378, 381, 385, 386, 399, 405, 493, 513, 522, 523, 583, 585, 586, 592, 601, 602, 688, 705], "ζ = 1/2": [56, 56, 60, 60, 104, 104, 110, 110, 118, 118, 128, 128, 131, 131, 143, 143, 151, 151, 165, 165, 171, 171, 183, 183, 211, 211, 214, 214, 251, 251, 265, 265, 288, 288, 298, 298, 326, 326, 353, 353, 362, 362, 384, 384, 387, 387, 394, 394, 505, 505, 528, 528, 580, 580, 584, 584, 603, 603, 701, 701]}}, "density_of_states": {"bin_width_cm-1": 40, "percent_of_modes": [0, 4, 13, 12, 11, 6, 7, 8, 6, 9, 4, 0, 4, 3, 9, 1, 0, 3]}, "mean_frequency_cm-1": 292, "mean_frequency_by_element_cm-1": {"Sr": 131, "Pt": 198, "In": 175, "O": 381}, "debye_temperature_of_the_mean_frequency_K": 561, "widest_gap_cm-1": 72, "branch_groups": [{"branches": 28, "range_cm-1": [0, 223], "kinetic_energy_percent": {"Sr": 41, "O": 23, "In": 20, "Pt": 16}}, {"branches": 20, "range_cm-1": [250, 419], "kinetic_energy_percent": {"O": 90}}, {"branches": 4, "range_cm-1": [486, 533], "kinetic_energy_percent": {"O": 96}}, {"branches": 6, "range_cm-1": [546, 606], "kinetic_energy_percent": {"O": 96}}, {"branches": 2, "range_cm-1": [678, 707], "kinetic_energy_percent": {"O": 97}}], "zero_point_energy_meV_per_atom": 54.4, "vibrational_free_energy_meV_per_atom": {"50 K": 54, "100 K": 52, "200 K": 40, "298 K": 19, "600 K": -82, "1000 K": -273}, "vibrational_entropy_J_per_K_mol_atoms": {"50 K": 1.8, "100 K": 6.7, "200 K": 16.2, "298 K": 23.8, "600 K": 39.4, "1000 K": 51.8}, "isochoric_heat_capacity_J_per_K_mol_atoms": {"50 K": 4.1, "100 K": 10.2, "200 K": 17.3, "298 K": 20.6, "600 K": 23.6, "1000 K": 24.5}, "isochoric_specific_heat_at_298_K_J_per_g_K": 0.354, "mean_on_site_force_constant_N_per_m": {"Sr": 105, "Pt": 662, "In": 243, "O": 161}, "rms_displacement_along_one_axis_at_298_K_Å": {"Sr": 0.087, "Pt": 0.054, "In": 0.064, "O": 0.093}, "rms_displacement_along_one_axis_at_0_K_Å": {"Sr": 0.041, "Pt": 0.025, "In": 0.032, "O": 0.06}, "rms_displacement_by_axis_at_298_K_Å": {"Sr": {"a": 0.087, "b": 0.089, "c": 0.085}, "Pt": {"a": 0.054, "b": 0.055, "c": 0.053}, "In": {"a": 0.064, "b": 0.064, "c": 0.064}, "O": {"a": 0.09, "b": 0.096, "c": 0.092}}}, "ground_state": {"method": "r²SCAN", "program": "dft", "energy_above_hull_meV_per_atom": 8, "magnetic_order": "ferromagnetic", "kind_of_order_is_decided_in_this_method": false}, "notes_on_the_results": {"notes": ["The zone's boundary is listed only where a wave doubles the cell. The softest mode there has 34% of its kinetic energy on Sr, 29% on Pt, 21% on In and 16% on O, and moves the atoms mostly along a.", "It's calculated as a metal, without LO–TO splitting, so if the real crystal has a gap, the top of each band of modes may be too low.", "The forces are those of its calculated ferromagnetic order at 0 K.", "The remaining notes are on the crystal's structure and ground state.", "The magnetic order is undecided, since the lowest states are too close to rank with confidence.", "Spin–orbit coupling takes the ground state's largest spin moment from 0.32 to 0.13 μB."]}, "run_times": {"this_property": ["r²SCAN single point, 145 runs (spin-polarised): from 29 s (20 atoms, 192 k-points) to 3.2 min (40 atoms, 96 k-points) on 16 vCPUs, summing to 4.2 h.", "phonopy, phonon spectrum and thermal properties from given force constants (20 atoms): 2 s on 4 vCPUs (AMD EPYC).", "phonopy, phonon density of states from given force constants (20 atoms): 2 s on 4 vCPUs (AMD EPYC).", "phonopy, phonon dispersion from given force constants (20 atoms): 2 s on 4 vCPUs (AMD EPYC).", "Together these used 67 vCPU-hours."]}}